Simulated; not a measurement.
{"formula": "Ba9Sc2Si6O24", "space_group": "R-3", "property": "refractive index and optical absorption", "method": {"name": "r²SCAN by independent particles, moved to HSE06's gap, without excitons, local fields, phonons or spin–orbit coupling", "program": "dft", "known_error": "In our tests on 54 crystals with direct gaps over 1.2 eV, it missed the refractive index measured below the gap by 3% on average, while Abbe numbers were about a quarter too high, and absorption near the edge was often only half the measured."}, "notes": ["The onsets share the error of HSE06's gap. In our tests on 19 crystals other than halides to which it gave over 6 eV, HSE06 missed the measured gap, mostly an edge of absorption, by 0.65 eV on average, and was usually too narrow.", "Coordinates of k are in the reciprocal axes of the conventional cell.", "The remaining notes are on the crystal's structure and ground state.", "The gap in r²SCAN is typically 20 to 30% too narrow, by our tests."], "structure": {"cell": {"a": 9.882, "c": 21.979}, "sites": [["Ba", "3a", 0, 0, 0], ["Ba", "6c", 0, 0, 0.3364], ["Ba", "18f", 0.0043, 0.3103, 0.5579], ["Sc", "6c", 0, 0, 0.1646], ["Si", "18f", 0.0054, 0.359, 0.4095], ["O", "18f", 0.0046, 0.1986, 0.4263], ["O", "18f", 0.0094, 0.1774, 0.7812], ["O", "18f", 0.01, 0.8334, 0.8944], ["O", "18f", 0.0244, 0.41, 0.3394]], "relaxed_in": "r²SCAN", "starting_structure": "a calculated one from the Materials Project"}, "values": {"refractive_index_at_long_wavelengths": 1.78, "electronic_permittivity": 3.16, "refractive_index_at_589_nm": 1.8, "refractive_index_at_589_nm_by_polarisation": {"across c": 1.79, "along c": 1.81}, "birefringence_at_long_wavelengths": 0.01, "birefringence_at_589_nm": 0.011, "abbe_number": 54, "onset_of_direct_absorption_at_1_per_μm_eV": 6.46, "onset_above_band_gap_eV": 0.25, "onset_of_direct_absorption_at_10_per_μm_eV": 6.62, "direct_absorption_at_589_nm_per_μm": 0, "efficiency_of_an_ideal_solar_cell_0.5_μm_thick_by_direct_absorption_percent": 0.0}, "ground_state": {"method": "r²SCAN", "program": "dft", "energy_above_hull_meV_per_atom": 0, "magnetic_order": "none"}, "notes_on_the_results": {"notes": ["Every transition is moved up by 1.30 eV, which makes the least direct gap 6.42 eV, as in HSE06. The band gap in HSE06 is 6.20 eV, and without phonons nothing is absorbed between the two.", "The transition across r²SCAN's least direct gap, at a point near k = (0, 0.33, 1.17), is forbidden or nearly so: its Kane energy 2|p|²/m is under 0.01 eV. The first transition at that point whose mean Kane energy is 1 eV or more lies 1.66 eV higher.", "Up to 13 eV, the mean ε₂, smoothed by 0.1 eV, has peaks of 1.6 at 7.1 eV and 4.3 at 9.9 eV."]}, "run_times": {"this_property": ["HSE06 single point with band energies (41 atoms, 2×2×2 k-mesh, bands at 1 k-point): 21 s on 16 vCPUs (AMD EPYC).", "r²SCAN single point with independent-particle optics (41 atoms, 3×3×3 k-mesh, 324 bands, k·p interpolation between the k-points): 35 s on 16 vCPUs (AMD EPYC).", "r²SCAN single point with independent-particle optics (41 atoms, 3×3×3 k-mesh, 1 k-point for the optics, 135 empty bands): 20 s on 16 vCPUs (AMD EPYC).", "Together these used 20 vCPU-minutes."]}}